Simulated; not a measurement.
{"formula": "La2CoIn", "space_group": "P4/mmm", "property": "plasma frequency and Fermi velocity", "method": {"name": "r²SCAN", "program": "The DFT code and BoltzTraP2 26.3.1", "known_error": "In our tests on 28 metals, its plasma frequencies missed the measured ones by 13% in the median and were mostly too high, most of all in the magnets Fe and FeSn, at 1.7 and 2.6 times the measured."}, "notes": ["BoltzTraP2 interpolated the bands from 455 irreducible k-points. The sums over the Fermi surface are at 300 K, without spin–orbit coupling. The plasma frequency is Drude's, unscreened. All electrons are taken to have one mean free path λ, which isn't calculated. Correlations that make electrons heavier are left out.", "These are the figures of the magnetic order that is given, and can change much with that order.", "The remaining notes are on the crystal's structure and ground state.", "r²SCAN puts the magnetic metals Cr, Fe and Co too low in energy beside many of their compounds, so one that has been made can seem unstable, most of all where that element is among its competing phases.", "r²SCAN can give a metal moments that are too large, or that the real one lacks, and can choose the wrong order."], "values": {"plasma_frequency_eV": 3.81, "rms_fermi_velocity_1e5_m_per_s": 4.97, "resistivity_times_mean_free_path_1e-16_ohm_m2": 17.9, "lowest_plasma_frequency_eV": 3.4, "highest_plasma_frequency_eV": 4.0, "resistivity_times_mean_free_path_along_best_axis_1e-16_ohm_m2": 15.7, "resistivity_times_mean_free_path_along_worst_axis_1e-16_ohm_m2": 24.6, "spin_polarisation_of_current_percent": 24}, "structure": {"cell": {"a": 3.702, "c": 7.904}, "sites": [["La", "2g", 0, 0, 0.2172], ["Co", "1c", 0.5, 0.5, 0], ["In", "1d", 0.5, 0.5, 0.5]], "relaxed_in": "r²SCAN", "starting_structure": "a guess, made by putting other elements into a structure that a learned potential had relaxed, and scaling its cell"}, "ground_state": {"method": "r²SCAN", "program": "dft", "energy_above_hull_meV_per_atom": 93, "magnetic_order": "ferromagnetic"}, "notes_on_the_results": {"notes": ["The plasma frequency is 4.00 eV in the ab plane and 3.40 along c, with a root mean square of 3.81.", "The resistivity times λ is 15.7 × 10⁻¹⁶ Ω m² in the ab plane and 24.6 along c, with a harmonic mean of 17.9.", "The mean plasma frequency is 3.00 eV for the majority spin and 2.35 eV for the minority spin, which add in squares. In these sums the two spins have 0.29 and 0.32 states per eV and atom, with root-mean-square velocities of 5.64 and 4.25 × 10⁵ m/s. With one relaxation time, the current's spin polarisation is 24%, in favour of the majority spin."]}, "run_times": {"this_property": ["r²SCAN single point with band energies, 5 runs (4 atoms, 1,944 k-points, spin-polarised): from 9 s (bands at 75 k-points) to 16 s (bands at 320 k-points) on 16 vCPUs (AMD EPYC), summing to 59 s.", "BoltzTraP2, band interpolation and Boltzmann transport, 3 runs (4 atoms, 9 bands): from 6 s (192 irreducible k-points) to 9 s (455 irreducible k-points) on 4 vCPUs (AMD EPYC), summing to 22 s.", "Together these used 17 vCPU-minutes."]}}